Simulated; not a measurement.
{"formula": "Cu2B2SeS3", "space_group": "C2", "property": "refractive index and optical absorption", "method": {"name": "r²SCAN by independent particles, moved to HSE06's gap, without excitons, local fields, phonons or spin–orbit coupling", "program": "dft", "known_error": "In our tests on 54 crystals with direct gaps over 1.2 eV, it missed the refractive index measured below the gap by 3% on average, while Abbe numbers were about a quarter too high, and absorption near the edge was often only half the measured."}, "notes": ["The onsets share the error of HSE06's gap. In our tests on 80 compounds of Cu or Ag, HSE06 missed the measured gap by 0.35 eV on average, and was usually too narrow.", "The remaining notes are on the crystal's structure and ground state.", "r²SCAN puts Cu's and Ag's filled d levels too high, so such a compound's gap is typically 0.6 to 1.1 eV too narrow, and can close."], "values": {"refractive_index_at_long_wavelengths": 2.73, "electronic_permittivity": 7.44, "refractive_index_at_589_nm": 2.89, "refractive_index_at_589_nm_by_polarisation": {"along a": 2.85, "along b": 2.88, "perpendicular to the ab plane": 2.94}, "birefringence_at_long_wavelengths": 0.073, "birefringence_at_589_nm": 0.088, "abbe_number": null, "onset_of_direct_absorption_at_1_per_μm_eV": 3.2, "onset_above_band_gap_eV": 0.63, "onset_of_direct_absorption_at_10_per_μm_eV": 3.74, "direct_absorption_at_589_nm_per_μm": 0, "efficiency_of_an_ideal_solar_cell_0.5_μm_thick_by_direct_absorption_percent": 2.5}, "structure": {"cell": {"a": 10.437, "b": 5.014, "c": 5.115, "beta": 118.37}, "sites": [["Cu", "4c", 0.1335, 0, 0.8729], ["B", "4c", 0.1284, 0.5226, 0.388], ["Se", "2a", 0, 0.3104, 0], ["S", "2b", 0, 0.7169, 0.5], ["S", "4c", 0.2499, 0.7674, 0.3059]], "relaxed_in": "r²SCAN", "starting_structure": "a calculated one from the Open Quantum Materials Database"}, "ground_state": {"method": "r²SCAN", "program": "dft", "energy_above_hull_meV_per_atom": 21, "magnetic_order": "none"}, "notes_on_the_results": {"notes": ["Every transition is moved up by 0.76 eV, which makes the least direct gap 2.57 eV, as in HSE06. That is also its band gap.", "The transition across r²SCAN's least direct gap, at Γ, is forbidden or nearly so: its Kane energy 2|p|²/m is under 0.01 eV. The first transition at that point whose mean Kane energy is 1 eV or more lies 1.54 eV higher.", "Direct absorption that is under 1 per μm, but can still matter in a thick piece, begins at the least direct gap of 2.57 eV.", "Some polarisation reaches 1 per μm at 3.11 eV, and at 3.33 eV all of them do, a spread of 0.22 eV.", "Up to 10 eV, the mean ε₂, smoothed, has peaks of 11 at 5.0 eV and 10 at 8.6 eV.", "The mean index rises by 0.1394 from 656 to 486 nm, for an Abbe number of 13.6, which doesn't count, since the crystal absorbs at or near those wavelengths.", "Sunlight (AM1.5G) offers 5.4 mA/cm² above the band gap of 2.57 eV, of which a film 500 nm thick on a mirror, with no reflection at its front, absorbs 1.2. With only the radiative loss of a perfect absorber with that gap, a film's efficiency would be 2.5%."]}, "run_times": {"this_property": ["HSE06 single point with band energies (8 atoms, 75 k-points, bands at 3 k-points): 33 s on 16 vCPUs (AMD EPYC).", "r²SCAN single point with independent-particle optics, 2 runs (8 atoms, 128 k-points): 11 s (1 k-point for the optics, 13 empty bands) and 6.4 min (26 empty bands) on 4 vCPUs (AMD EPYC).", "Together these used 35 vCPU-minutes."]}}